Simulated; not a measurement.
{"formula": "HgZnSe2", "space_group": "Pmn2_1", "property": "large polarons", "method": {"name": "r²SCAN+rVV10, by Fröhlich's model and Feynman's solution of it, from the band masses, the Born charges and the vibrations at Γ, with the response to a field in r²SCAN", "program": "dft", "known_error": "In our tests on six simple semiconductors and halides, the electrons' coupling lay within 20% of the value that follows from measurements in five (listed by Devreese, arXiv:cond-mat/0004497) and was half of it in CuCl (whose measured phonon we took from memory), and holes, edges of d or f bands and compounds of Pb, Bi or Po weren't tested."}, "notes": ["Spin–orbit coupling is left out. Where an edge is made of the levels of Hg or Se, other than s levels, it can change that carrier's mass severalfold, and the other values change with the mass.", "Masses are in electron masses, at the polar phonons' energy from each band edge, and α is the Fröhlich coupling. The model leaves out short-range forces, which can trap a carrier whatever its α."], "caution": "Some of these results are doubtful; see the notes after them.", "values": {"electron_frohlich_coupling": null, "electron_polaron_binding_meV": null, "electron_polaron_mass_m_e": null, "hole_frohlich_coupling": null, "hole_polaron_binding_meV": null, "hole_polaron_mass_m_e": null, "mean_longitudinal_polar_phonon_meV": null}, "structure": {"cell": {"a": 4.126, "b": 7.275, "c": 6.785}, "sites": [["Hg", "2a", 0, 0.0999, 0], ["Zn", "2a", 0, 0.4208, 0.4967], ["Se", "2a", 0, 0.1036, 0.6089], ["Se", "2a", 0, 0.4406, 0.134]], "relaxed_in": "r²SCAN+rVV10", "starting_structure": "a calculated one from the Alexandria database"}, "ground_state": {"method": "r²SCAN+rVV10", "program": "dft", "energy_above_hull_meV_per_atom": 33, "magnetic_order": "none"}, "notes_on_the_results": {"notes": ["A polar vibration is so soft that the coupling depends on small errors in the forces. The lowest polar one lies at 27 cm⁻¹, and its kinetic energy is 37% Se, 33% Hg and 31% Zn. Adding (2.5 meV)² to the square of each vibration's energy changes the coupling by more than our limit of 8%.", "ε∞ is 8.72 and ε₀ is 14.9, and 1/ε∞ − 1/ε₀, as a mean over directions, is 0.0475. The longitudinal polar modes that screen most lie between 4 and 28 meV. One mean stands for them only roughly. Of all this, only ε∞ counts as a value.", "Electrons, at Γ: the conductivity mass is 0.050, and α uses ⟨√m⟩² = 0.051. Summed over the polar modes, α is 0.31, and with a mean phonon of 18 meV the length √(ħ/2mω) is 65.0 Å. The polaron is bound by 5.6 meV, and its mass is 0.053. None of these numbers for the electrons counts as a value, since they rest on that soft vibration.", "Holes, at Γ: the conductivity mass is 0.16, and α uses ⟨√m⟩² = 0.33. Summed over the polar modes, α is 0.76, and with a mean phonon of 19 meV the length √(ħ/2mω) is 24.6 Å. The polaron is bound by 14.5 meV, and its mass is 0.23. With the band's anisotropy, the coupling is taken to add to the polaron's mass as α = 1.87 would in a round band. By direction and band, the masses run from about 0.039 to 1.9 or more, so one mass stands for them only roughly. None of these numbers for the holes counts as a value, since they rest on that soft vibration.", "The lowest vibration at Γ, at 10 cm⁻¹, is too near zero to tell whether the crystal would distort.", "With so narrow a calculated gap, ε∞ and a light band's mass can be far off, and the polarons' values with them.", "The remaining notes are on the crystal's structure and ground state.", "Another structure of this formula, one from Alexandria in space group I-42d, lies 17 meV per atom below the crystal.", "In r²SCAN+rVV10, a gap as narrow as this crystal's is often half the real one, or less."]}, "run_times": {"this_property": ["r²SCAN+rVV10 finite-difference Γ-point phonons with their ground state (8 atoms, 180 k-points): 72 s on 16 vCPUs (AMD EPYC).", "r²SCAN DFPT permittivity and Born charges with their ground state (8 atoms, 180 k-points, further k-points of its own for the field's response): 52 s on 16 vCPUs (AMD EPYC).", "r²SCAN+rVV10 single point with band energies (8 atoms, 120 k-points, bands at 56 k-points): 35 s on 4 vCPUs (Intel Xeon).", "Together these used 35 vCPU-minutes."]}}